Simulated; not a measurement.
{"step": "CH3CH(CH3)OH* → CH3CH(CH3)O* + H*", "covered_by": "F*, 10 in the cell, or 9.9 a nm²", "face": "Rh(111)", "about": "Part of a network of reactions for the thermal atomic layer deposition of Rh on itself. The slab was cut from the crystal at rev-vdW-DF2's lattice (a = 3.811 Å), and is 6.6 Å thick, with its lowest 50% of atoms held. In rev-vdW-DF2's tests of this slab with Cl, CO and an adatom, a finer k-mesh than the energies' moved an energy of adsorption by up to 0.01 eV (0.6%), a wider cell (where the site was the same) by 0.04 eV (2.1%), and more held layers by 0.06 eV (3.0%), where the percentages are of those energies' mean size. The clean slab has no moment in rev-vdW-DF2, but r²SCAN+rVV10 has a magnetic state that is 3 meV an atom lower, which isn't used.", "method": "Plane-wave PAW DFT in our DFT code. rev-vdW-DF2 made the structures and vibrations, from starts that learned potentials proposed, and r²SCAN+rVV10, optB88-vdW and RPBE are single points on those structures. optB88-vdW is close kin to rev-vdW-DF2, so their agreement shows little. RPBE has no dispersion, so it binds large fragments too weakly, to the slab and to each other. A star marks what is adsorbed. Energies are electronic, with no zero-point energy unless they say so. PET-MAD ran with D3 dispersion. The slab is Rh64, with its lowest 32 atoms held, in a cell of 1.01 nm² by 25 Å, with a dipole correction. Its k-mesh is 2×2 shifted for structures and 3×3 shifted for energies, which are extrapolated from a Gaussian smearing of 0.2 eV. Each energy had a search for lower electronic states. rev-vdW-DF2's also tested for a magnet, and the other methods have spin only where it found one. In a bond or a structure the slab's atoms are marked (s) and the layer's (l), and z is from the slab's highest atom under the layer alone. Atoms count as bonded within 1.22 times the sum of their covalent radii plus 0.1 Å, and hollows of different stacking aren't told apart. Wavenumbers are with the slab held still, so by the reduced mass the stretch of a bond to one of its atoms is too low, by up to about half where that atom is much the lighter. The layer is held still too, so the stretch of a heavy atom's bond to one of its light atoms can be several times too low. The layer's copies are spectators, and whatever the equation names is added to them. Every structure has that same count, which stay whole on the slab but are arranged anew, and its energy is taken against the layer alone, as its own search arranged it, which needn't be the lowest way. What is added can squeeze the spectators into the rest of a small cell, which can cost more than on a wide face at this coverage. Only a metal atom that is added, bare or in a complex, may bond to spectators, and not if one of its ligands is their like. Any other bond to one counts as another species, and so as another step. Whether such a layer would form, or last at a process's temperature, isn't tested here. Each reactant and product is at its lowest found, in a cell of its own with the whole layer.", "the_layer_alone_in_rev-vdW-DF2": {"copies_by_their_bonds": {"F to 2 Rh": 4, "F to 1 Rh": 3, "F to 3 Rh": 3}}, "search": "The learned potential PET-MAD began 18 scans and 40 guesses with the bonds half made, tried tops in 96 further arrangements of the spectators, and refined the lowest. DFT tried 3 of its lowest paths, and a lower one may exist. Moves between sites, of the spectators too, are taken to be faster than the step.", "known_errors": ["Against 15 barriers of small molecules on Ru, Rh, Ir and NiAl, derived from measurements (three are those of functionals that match molecular beams, one of them RPBE), the mean absolute error was 0.41 eV (46% of the mean size) in rev-vdW-DF2, 0.50 (55%) in r²SCAN+rVV10, 0.35 (39%) in optB88-vdW and 0.16 (18%) in RPBE. On average rev-vdW-DF2 put the 7 from the gas 0.56 eV (77%) too low, the 5 splittings on the surface 0.29 eV (31%) too low and the 3 recombinations 0.28 eV (22%) too high. In rev-vdW-DF2, 29 differences between them of over 0.2 eV (0.87 on average) were 58% off, and 86% had the right sign. So rev-vdW-DF2 missed our pass mark (0.2 eV and 25%, with differences under 50% off and 85% right in sign). RPBE met it. Trends between faces are barely tested. No measured case had a halogen, a precursor or a large ligand, or was on Mo or a silicide.", "That check is of clean faces. Among spectators only two values were checked, water's binding among O on Ru and CO's barrier to burning among O on Rh (with 0.44 of a layer, against the measured 0.5), and the mean absolute error was 0.18 eV (20% of the mean size) in rev-vdW-DF2, 0.33 (37%) in r²SCAN+rVV10, 0.18 (21%) in optB88-vdW and 0.27 (30%) in RPBE. These are too few for a pass.", "A lower arrangement may exist. A fragment that is no step's reactant has seldom had such a start.", "Of 161 random states and tops on covered faces, a search twice as long from another seed found one lower by over 0.1 eV for 29 (18%), by 1.12 eV at most, and only a higher one for 25. It found one for 1 of the 2 that had none.", "In 14 random cases with no spin in the narrower cells, VASP's r²SCAN+rVV10 gave the saddles' heights over their two ends within 0.008 eV of this program's on average (1.0% of their mean size), and 0.04 eV at worst."], "outcome": "The top is a saddle that was converged on DFT's forces, with a negative curvature along its mode. DFT relaxations from its two sides gave the structures before and after it. Those could stop at 0.05 eV/Å, so either may be a shelf and no true minimum.", "top_above_the_reactants_eV": {"covered": {"rev-vdW-DF2": 1.75, "r²SCAN+rVV10": 1.9, "optB88-vdW": 1.79, "RPBE": 1.66, "range": "0.24 eV, 14% of their mean size (0.15 eV without RPBE)"}, "clean": {"rev-vdW-DF2": 0.79, "r²SCAN+rVV10": 0.83, "optB88-vdW": 0.84, "RPBE": 0.97}}, "top_above_the_free_molecule_eV": {"covered": {"rev-vdW-DF2": 0.15, "r²SCAN+rVV10": 0.02, "optB88-vdW": 0.08, "RPBE": 1.43, "range": "1.41 eV, 336% of their mean size (0.13 eV without RPBE)", "signs": "too near zero to tell"}, "clean": {"rev-vdW-DF2": -0.03, "r²SCAN+rVV10": -0.2, "optB88-vdW": -0.06, "RPBE": 1.02}}, "rise_of_the_top_from_the_clean_face_eV": {"rev-vdW-DF2": 0.19, "r²SCAN+rVV10": 0.22, "optB88-vdW": 0.14, "RPBE": 0.4, "range": "0.26 eV, 109% of their mean size (0.08 eV without RPBE)", "signs": "agree"}, "rates": {"about": "By transition-state theory, at kT/h over the highest in free energy of the top and the two sides, with no tunnelling, diffusion or count of equivalent paths. Where two fragments meet, a constant is per site, and is to be multiplied by both coverages. The adsorbate's atoms vibrate harmonically on a rigid slab, with imaginary modes and those under 50 cm⁻¹ raised to that, which understates the entropy of what is loosely bound. They leave out the layer's own vibrations and the entropy of its arrangements. The products apart have no energy here, so no rise to them is counted.", "°C": [200, 300, 400], "forward": {"rev-vdW-DF2_zero_point_change_to_the_top_eV": -0.21, "rev-vdW-DF2_prefactor_over_the_top_at_300_°C_per_s": "5.4e+13", "log10_rate_constant_per_s": {"rev-vdW-DF2": [-2.8, 0.2, 2.3], "r²SCAN+rVV10": [-4.4, -1.1, 1.2], "optB88-vdW": [-3.2, -0.2, 2.0], "RPBE": [-1.8, 1.0, 3.0], "range": [2.6, 2.1, 1.8], "range_without_RPBE": [1.6, 1.3, 1.1]}}, "from_the_gas": {"about": "Of an ideal gas that is trapped at every collision, and then either leaves or takes this step, on 15 sites a nm². It assumes a free way to where the path begins, which may be a ready hole in the layer, so the real chance may be orders of magnitude lower.", "collisions_per_site_and_s_at_10_Pa": [10000.0, 9500.0, 8700.0], "log10_chance_per_collision_if_the_way_in_is_free": {"rev-vdW-DF2": [-4.4, -4.2, -4.1], "r²SCAN+rVV10": [-3.0, -3.1, -3.1], "optB88-vdW": [-3.6, -3.6, -3.6], "RPBE": [-17.9, -15.4, -13.6], "range": [14.9, 12.3, 10.5], "range_without_RPBE": [1.4, 1.1, 1.0]}}}, "in_rev-vdW-DF2": {"apart": {"CH3CH(CH3)OH*": "H to 1 Rh; O to 1 Rh", "H*": "H to 3 Rh"}, "along_the_path": {"before": {"eV_against_the_top_on_the_structures_mesh": -1.67, "parting_O11–H12_Å": 1.01, "bonded": "O to 1 Rh"}, "top": {"eV_against_the_top_on_the_structures_mesh": 0.0, "parting_O11–H12_Å": 1.6, "bonded": "O to 1 Rh; H to 2 Rh"}, "after": {"eV_against_the_top_on_the_structures_mesh": -0.6, "parting_O11–H12_Å": 2.69, "bonded": "O to 3 Rh; H to 3 Rh"}}, "at_the_top": {"bonds_to_the_slab_Å": {"O11–Rh(s)": [1.99], "H12–Rh(s)": [1.75, 1.94]}, "own_bonds_Å": {"C1–C5": 1.52, "C5–C7": 1.52, "C5–O11": 1.45}, "bader_charge_e": -0.01, "bader_charges_e": {"C1": 0.03, "C5": 0.4, "C7": 0.02, "O11": -0.85}, "work_function_eV": {"the_layer_alone": 7.8, "with_it": 6.83}, "wavenumbers_cm-1": "702i 58 65 87 159 169 218 231 285 388 414 537 579 768 850 905 913 978 1046 1088 1128 1253 1292 1339 1357 1416 1422 1431 1445 2945 2949 2953 3020 3026 3028 3044", "to_the_nearest_spectators_Å": ["H6–F(l) 2.08", "H6–F(l) 2.43", "H10–F(l) 2.49"], "structure_Å": "C1 0.00 0.00 3.83; H2 0.75 -0.55 3.26; H3 -0.89 -0.63 3.97; H4 0.42 0.23 4.82; C5 -0.36 1.32 3.16; H6 0.55 1.91 2.96; C7 -1.38 2.15 3.92; H8 -0.98 2.39 4.91; H9 -2.32 1.59 4.04; H10 -1.59 3.09 3.39; O11 -0.96 0.97 1.88; H12 -1.81 2.14 1.17; Rh(s) -0.24 1.10 0.02; Rh(s) -2.98 1.15 -0.02; Rh(s) -1.60 3.43 0.01; F(l) 1.05 3.61 1.87; F(l) 2.57 1.06 1.91; F(l) -1.44 4.79 1.58"}}, "doubts": ["The barrier to getting through the layer from the gas has no estimate here, and may be what limits this step."], "run_times": ["a search for a fragment's layers with the learned potential PET-MAD (88 atoms): 1,709 s on 16 vCPUs (AMD EPYC).", "anneals by molecular dynamics, and relaxations with a learned potential, and not DFT (74 atoms): 104 s on one shared H100.", "relaxations with a learned potential, and not DFT (74 atoms): 1 s on one shared H100.", "rev-vdW-DF2 relaxation of a slab in our DFT code, 4 runs (74 atoms): 43 to 80 s each on 16 vCPUs (AMD EPYC).", "rev-vdW-DF2 single point on a slab in our DFT code, with a search for lower electronic states, 4 runs (74 to 86 atoms): 21 to 682 s each on 16 vCPUs (AMD EPYC, Intel Xeon).", "a search for a fragment's poses with the learned potential PET-MAD (76 atoms): 473 s on 16 vCPUs (AMD EPYC).", "a search for a step's saddles with the learned potential PET-MAD, 2 runs (76 to 86 atoms): 911 to 2,418 s each on 16 vCPUs (AMD EPYC).", "a search for a fragment's poses among spectators with the learned potential PET-MAD (86 atoms): 328 s on 16 vCPUs (AMD EPYC).", "rev-vdW-DF2 search for a saddle and its ends in our DFT code, with the learned potential PET-MAD choosing the steps (86 atoms): 8,945 s on 16 vCPUs (Intel Xeon).", "r²SCAN+rVV10 single point on a slab in our DFT code, with a search for lower electronic states, 2 runs (74 to 86 atoms): 170 to 402 s each on 16 vCPUs (AMD EPYC, Intel Xeon).", "optB88-vdW single point on a slab in our DFT code, with a search for lower electronic states, 2 runs (74 to 86 atoms): 95 to 104 s each on 16 vCPUs (Intel Xeon).", "RPBE single point on a slab in our DFT code, with a search for lower electronic states, 2 runs (74 to 86 atoms): 52 to 83 s each on 16 vCPUs (AMD EPYC, Intel Xeon).", "rev-vdW-DF2 force constants of an adsorbate by finite differences in our DFT code, 2 runs (86 atoms): 623 to 1,332 s each on 16 vCPUs (AMD EPYC, Intel Xeon)."]}